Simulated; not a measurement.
{"formula": "LiCuHfSeS2", "space_group": "Cmcm", "property": "band gap", "method": {"name": "HSE06, without phonons or spin–orbit coupling, but for the values that name the coupling", "program": "dft", "known_error": "In our tests on nine compounds of Cu with an early transition metal, HSE06 was usually too wide, by 0.3 eV on average, and in two such oxides of Ag it was within 0.25."}, "notes": ["The change that spin–orbit coupling makes to the gap is from HSE06 made self-consistent with it.", "Coordinates of k are in the reciprocal axes of the conventional cell."], "values": {"band_gap_eV": 1.06, "gap_type": "direct", "valence_top_at": "zone-boundary point k = (0, 1, 0)", "conduction_bottom_at": "zone-boundary point k = (0, 1, 0)", "least_direct_gap_eV": 1.06, "band_gap_with_spin_orbit_eV": 1.05, "least_direct_gap_with_spin_orbit_eV": 1.05}, "structure": {"cell": {"a": 3.653, "b": 12.549, "c": 9.929}, "sites": [["Li", "4c", 0, 0.2255, 0.25], ["Cu", "4c", 0, 0.5273, 0.25], ["Hf", "4a", 0, 0, 0], ["Se", "4c", 0, 0.9009, 0.25], ["S", "8f", 0, 0.3681, 0.566]], "relaxed_in": "r²SCAN", "starting_structure": "a calculated one from the Open Quantum Materials Database"}, "ground_state": {"method": "r²SCAN", "program": "dft", "energy_above_hull_meV_per_atom": 43, "band_gap_eV": 0.57, "band_gap_with_spin_orbit_eV": 0.57, "magnetic_order": "none"}, "run_times": {"this_property": ["HSE06 single point with band energies (12 atoms, 96 k-points, bands at 1 k-point): 51 s on 16 vCPUs (Intel Xeon).", "HSE06 single point, 2 runs (12 atoms): 10 s (20 k-points) and 74 s (96 k-points) on 16 vCPUs (Intel Xeon).", "HSE06+SOC single point (12 atoms, 20 k-points): 93 s on 16 vCPUs (Intel Xeon).", "Together these used 61 vCPU-minutes."]}}